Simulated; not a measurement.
{"formula": "Ca3Pd7Ge4", "space_group": "C2/m", "property": "electric field gradients and quadrupole couplings", "method": {"name": "r²SCAN", "program": "our DFT code", "known_error": "In our tests on 74 crystals, 83 quadrupole couplings of various elements lay typically 10% from the measured ones, and within 25% four times in five, though small ones can be far off."}, "notes": ["The gradients are for atoms at rest. Vzz is the tensor's principal value of largest size. A coupling is the size of eQVzz/h, for the isotope's tabulated quadrupole moment Q (Stone, IAEA, INDC(NDS)-0833, 2021). A site's number counts its element's sites in the structure's order."], "caution": "Some of these results are doubtful; see the notes after them.", "structure": {"cell": {"a": 15.736, "b": 4.103, "c": 9.519, "beta": 125.29}, "sites": [["Ca", "2a", 0, 0, 0], ["Ca", "4i", 0.3302, 0, 0.3354], ["Pd", "2c", 0, 0, 0.5], ["Pd", "4i", 0.1683, 0, 0.4228], ["Pd", "4i", 0.3054, 0, 0.9628], ["Pd", "4i", 0.4924, 0, 0.7228], ["Ge", "4i", 0.1116, 0, 0.8309], ["Ge", "4i", 0.3348, 0, 0.728]], "relaxed_in": "r²SCAN", "starting_structure": "a calculated one from the Alexandria database"}, "values": {"sites": {"Ca1": {"Vzz_1e21_V_per_m2": -1.98, "asymmetry": 0.1, "Vzz_axis": "at 37° to its shortest bond (to Ge)", "isotope": "43Ca", "quadrupole_coupling_size_MHz": 1.96, "highest_NQR_line_MHz": 0.419}, "Ca2": {"Vzz_1e21_V_per_m2": 0.6, "asymmetry": 0.13, "Vzz_axis": "towards a neighbouring Pd", "isotope": "43Ca", "quadrupole_coupling_size_MHz": 0.589, "highest_NQR_line_MHz": 0.126}, "Pd1": {"Vzz_1e21_V_per_m2": 6.59, "asymmetry": 0.93, "isotope": "105Pd", "quadrupole_coupling_size_MHz": 105, "highest_NQR_line_MHz": 28.1}, "Pd2": {"Vzz_1e21_V_per_m2": 5.1, "asymmetry": 0.35, "isotope": "105Pd", "quadrupole_coupling_size_MHz": 81.4, "highest_NQR_line_MHz": 23.9}, "Pd3": {"Vzz_1e21_V_per_m2": -2.82, "asymmetry": 0.56, "isotope": "105Pd", "quadrupole_coupling_size_MHz": 45.0, "highest_NQR_line_MHz": 12.8}, "Pd4": {"Vzz_1e21_V_per_m2": -3.55, "asymmetry": 0.15, "isotope": "105Pd", "quadrupole_coupling_size_MHz": 56.7, "highest_NQR_line_MHz": 16.9}, "Ge1": {"Vzz_1e21_V_per_m2": 2.42, "asymmetry": 0.24, "isotope": "73Ge", "quadrupole_coupling_size_MHz": 11.5, "highest_NQR_line_MHz": 1.91}, "Ge2": {"Vzz_1e21_V_per_m2": -3.21, "asymmetry": 0.27, "isotope": "73Ge", "quadrupole_coupling_size_MHz": 15.2, "highest_NQR_line_MHz": 2.52}}}, "ground_state": {"method": "r²SCAN", "program": "our DFT code", "energy_above_hull_meV_per_atom": 21, "magnetic_order": "none"}, "notes_on_the_results": {"notes": ["The gradient at Pd1, Pd2, Pd3 and Pd4 is what is left of large parts that cancel. In our repeats of gradients over 0.3 × 10²¹ V/m² that passed our other checks, our DFT code's and VASP's sizes differed by over a quarter at 3 of 36 sites of Pd and 12 of 55 of Pt.", "At Pd1, Pd2, Pd3, Pd4, Ge1 and Ge2, a coarser mesh of k-points may change the gradient by up to a quarter, or by 0.04 × 10²¹ V/m² where it is small.", "Where the asymmetry is near 1, Vzz's sign and axis say little."]}, "run_times": {"this_property": ["Our DFT code, r²SCAN single point with electric field gradients, 2 runs (14 atoms): 20 s (400 k-points) and 34 s (768 k-points) on 16 vCPUs (AMD EPYC)."]}}